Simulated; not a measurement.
{"formula": "Cu2SiSe3", "space_group": "Cmc2_1", "property": "Seebeck coefficient against doping and temperature", "of": {"carriers": "holes"}, "method": {"name": "Boltzmann equation at a constant relaxation time, on r²SCAN's bands with spin–orbit coupling", "program": "The DFT code and BoltzTraP2 26.3.1", "known_error": "In our tests on 18 doped crystals with gaps under 1 eV in r²SCAN, it missed 76 measured coefficients by 24 μV/K in the median, and nine in ten by under 100."}, "notes": ["BoltzTraP2 interpolated the bands from 176 k-points that symmetry leaves distinct, and misses further points near the edges by about 2 meV.", "Each mass is that of one parabolic band with as many holes and the same conductivity or Seebeck coefficient. Those are of the holes alone, and count the undoped crystal's own among them.", "The values without an axis are for grains of all orientations side by side.", "While one sign of carrier conducts, the coefficient depends on how the relaxation time changes with energy, and not on its length. The second set of values has scattering in proportion to the density of states, which in doped crystals missed measurements by more, nearly always falling short, and sometimes had the wrong sign.", "Doping only moves the Fermi level in the static crystal's bands, which is crude at 10²¹ per cm³. Phonon drag and polarons are left out, and whether the crystal can be so doped or so heated isn't calculated.", "The remaining notes are on the crystal's structure and ground state.", "r²SCAN puts Cu's and Ag's filled d levels too high, so such a compound's gap is typically 0.6 to 1.1 eV too narrow, and can close."], "caution": "Some of these results are doubtful; see the notes after them.", "values": {"net_doping_per_cm3": [1e+18, 1e+19, 1e+20, 1e+21], "seebeck_coefficient_microvolt_per_K": {"300 K": [541, 346, 175, 70], "600 K": [669, 472, 282, 126], "900 K": [342, 532, 344, 167]}, "seebeck_coefficient_with_scattering_by_density_of_states_microvolt_per_K": {"300 K": [448, 254, 87, 20], "600 K": [560, 368, 181, 54], "900 K": [-397, 365, 248, 91]}, "seebeck_coefficient_by_axis_microvolt_per_K": {"a": {"300 K": [525, 330, 157, 41], "600 K": [637, 440, 249, 94], "900 K": [322, 501, 313, 142]}, "b": {"300 K": [537, 342, 174, 73], "600 K": [669, 472, 282, 126], "900 K": [397, 531, 341, 162]}, "c": {"300 K": [568, 373, 198, 85], "600 K": [698, 501, 309, 145], "900 K": [318, 555, 367, 183]}}, "conductivity_over_relaxation_time_1e18_per_ohm_m_s": {"300 K": [0.035, 0.35, 3.2, 21], "600 K": [0.026, 0.26, 2.5, 20], "900 K": [0.032, 0.21, 2.0, 17]}, "conductivity_over_relaxation_time_by_axis_1e18_per_ohm_m_s": {"a": {"300 K": [0.042, 0.41, 3.6, 17], "600 K": [0.026, 0.25, 2.4, 15], "900 K": [0.027, 0.17, 1.7, 12]}, "b": {"300 K": [0.034, 0.33, 3.0, 20], "600 K": [0.025, 0.25, 2.4, 19], "900 K": [0.029, 0.2, 1.9, 16]}, "c": {"300 K": [0.03, 0.3, 3.0, 27], "600 K": [0.028, 0.28, 2.8, 25], "900 K": [0.04, 0.25, 2.5, 23]}}, "undoped_seebeck_coefficient_microvolt_per_K": {"600 K": -468, "900 K": -284}, "undoped_seebeck_coefficient_with_scattering_by_density_of_states_microvolt_per_K": {"600 K": -735, "900 K": -483}, "undoped_seebeck_coefficient_by_axis_microvolt_per_K": {"a": {"600 K": -413, "900 K": -289}, "b": {"600 K": -381, "900 K": -221}, "c": {"600 K": -552, "900 K": -319}}, "undoped_conductivity_over_relaxation_time_1e18_per_ohm_m_s": {"600 K": 0.00081, "900 K": 0.031}, "undoped_conductivity_over_relaxation_time_by_axis_1e18_per_ohm_m_s": {"a": {"600 K": 0.00069, "900 K": 0.026}, "b": {"600 K": 0.00063, "900 K": 0.025}, "c": {"600 K": 0.0011, "900 K": 0.042}}, "undoped_carriers_of_each_sign_per_cm3": {"600 K": 6900000000000000.0, "900 K": 4.1e+17}, "fermi_level_below_the_valence_band_top_eV": {"300 K": [-0.09, -0.03, 0.04, 0.17], "600 K": [-0.26, -0.14, -0.02, 0.15], "900 K": [-0.45, -0.28, -0.1, 0.11]}, "conductivity_mass_in_electron_masses": {"300 K": [0.8, 0.81, 0.88, 1.3], "600 K": [1.1, 1.1, 1.1, 1.4], "900 K": [1.4, 1.4, 1.4, 1.6]}, "seebeck_mass_in_electron_masses": {"300 K": [1.4, 1.5, 1.7, 2.4], "600 K": [2.0, 2.0, 2.0, 2.4], "900 K": [2.2, 2.2, 2.2, 2.4]}, "highest_power_factor_over_relaxation_time_1e10_W_per_m_K2_s": {"300 K": 11, "600 K": 31, "900 K": 48}, "doping_at_that_power_factor_per_cm3": {"300 K": 4e+20, "600 K": 8e+20, "900 K": 1e+21}, "seebeck_coefficient_at_that_power_factor_microvolt_per_K": {"300 K": 107, "600 K": 139, "900 K": 167}, "gap_of_these_bands_eV": 0.9}, "structure": {"cell": {"a": 11.557, "b": 6.717, "c": 6.399}, "sites": [["Cu", "8b", 0.1627, 0.1639, 0], ["Si", "4a", 0, 0.3303, 0.4717], ["Se", "4a", 0, 0.3391, 0.8485], ["Se", "8b", 0.1639, 0.1739, 0.3731]], "relaxed_in": "r²SCAN", "starting_structure": "a calculated one from the Open Quantum Materials Database"}, "ground_state": {"method": "r²SCAN", "program": "dft", "energy_above_hull_meV_per_atom": 24, "magnetic_order": "none"}, "notes_on_the_results": {"notes": ["The undoped crystal's own electrons and holes change the coefficient by 10 μV/K or more up to 10¹⁸ per cm³ at 900 K, and the second set's often at heavier doping and lower temperature too. Those values hang on the gap, and on giving electrons and holes the same relaxation time. r²SCAN usually makes a gap too narrow. HSE06 gives these bands a gap of 1.68 eV.", "The bands have a gap of 0.90 eV, against a gap of 0.91 eV without spin–orbit coupling.", "Within 0.3 eV of their top, the valence bands have maxima at a point near k = (1, 0.28, 0) (2 valleys), at Γ (one valley, 0.05 eV lower), at Γ (one valley, 0.09 eV lower) and at Γ (one valley, 0.19 eV lower). Here k is in the reciprocal axes of the conventional cell. Valleys with a barrier of under 15 meV between them count as one.", "The undoped values hang on the gap, and the coefficient above all on the assumption that electrons and holes have the same relaxation time. At 600 K they hold only for a perfect crystal, since a real one's defects can outnumber so few carriers. At 300 K the gap is too wide for the sums to give them.", "The highest power factor is sought among the dopings of 10¹⁷ to 10²¹ per cm³ that give the coefficient the carriers' own sign, and leave the Fermi level within 0.5 eV of the gap. At 900 K it is still rising at one of those limits."]}, "run_times": {"this_property": ["r²SCAN+SOC single point with band energies, 4 runs (12 atoms, 96 k-points): from 23 s (bands at 13 k-points) to 62 s (bands at 105 k-points) on 16 vCPUs (AMD EPYC), summing to 2.8 min.", "BoltzTraP2, band interpolation and Boltzmann transport (12 atoms, 16 bands, 176 irreducible k-points): 9 s on 4 vCPUs (Intel Xeon).", "BoltzTraP2, band interpolation and search for valleys (12 atoms, 16 bands, 176 irreducible k-points): 7 s on 4 vCPUs (Intel Xeon).", "Together these used 46 vCPU-minutes."]}}